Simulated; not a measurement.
{"material": "amorphous SiO₂/largely crystalline HfO₂ with an oxide layer of 50% Be and 50% C, at 3.6×10¹⁴ cations/cm²", "family": "thinner and thicker dipole layers between amorphous silica and largely crystalline hafnia", "design": {"dopant": "Be", "codopant": "C", "share": 50, "cations": 4}, "added_cations_1e14_per_cm2": {"Be": 1.81, "C": 1.81}, "method": "Learned potentials made this structure. NEP89 quenched the two films, and PET-MAD relaxed them, and then, with every mass set to 25 u, melted the middle of the stack at 5000 K, held it at 3200 K for 4.5 ps, cooled it to 1400 K in 9 ps and then to 100 K, and relaxed it. r²SCAN at 500 eV (PAW, Γ point, dipole correction) then relaxed it for up to 12 steps, towards 0.12 eV/Å. Atoms tagged 0 stayed where the potentials put them, and those tagged 2 moved as one body. The undoped stacks' and crystalline oxides' values were calculated beforehand in the DFT code, with the same PAW files. A threshold shift is the vacuum step of a blank, which is the same stack with a layer of HfO₂, less this stack's. In trials with C alone, at eight cations a cell, no chain of bonds joined the silica to the hafnia in 12 of 16 cells. The shift of such a cell is that of two separate faces with the oxide between them, and not of a bonded gate stack. About half of the carbon was free CO₂. The blank's layer has as many cations as this one. What HSE06 adds to the blank is taken from a blank with eight. No cell was tested for whether bonds still join the silica to the hafnia.", "check_against_measurements": "At this dose the method failed its check. With La, Al and Y, mean shifts from the blank were 0.165 V off, where predicting no shift gives 0.166, though the three came out in the measured order. From the stack with no layer, which wasn't the check's zero, they were 0.05 V off. The measured values were interpolated or scaled from other doses, and the other elements and quantities are unchecked at this one. No measured shift was compared for Be. No measured shift was compared for C.", "limits": "There is no silicon channel, gate metal or fixed charge, and the layer was put at the interface by hand. The potentials have no explicit long-range electrostatics. PET-MAD's energies favour large dipoles more than r²SCAN's do, so it probably exaggerates differences between layers. The slab's free faces can set its gap. The melt's height is fixed by an assumed volume for each oxide, which the added thickness mostly repeats.", "note": "This is one small glass. Its step scatters from glass to glass by 0.6 to 1.2 V, depending on the layer, so only the mean of many is a prediction. A state's shares are as the DFT code divides it among the atoms, and another division would give other shares.", "zero_of_the_shifts": "The blank only adds HfO₂ to HfO₂, which should shift nothing, yet its vacuum step lies 0.21 ± 0.05 V from that of the stack with no layer, for an unknown cause. So the zero of these shifts is unsure by about that much, and those from the blank were mostly more negative than the measured ones. This layer's mean shift is negative from the blank and positive from the stack with no layer, so the calculation doesn't show which way it moves a threshold.", "threshold_shift_of_all_cells_V": {"mean": -0.078, "standard_error": 0.097, "cells": 120, "mean_from_the_stack_with_no_layer": 0.145}, "r2SCAN": {"vacuum_step_hafnia_less_silica_eV": -2.325, "slab_gap_eV": 3.474, "highest_filled_state_shares": {"Si": 0.03, "O": 0.93, "Hf": 0.01, "Be": 0.02, "C": 0.0}, "lowest_empty_state_shares": {"Si": 0.0, "O": 0.39, "Hf": 0.61, "Be": 0.0, "C": 0.0}, "threshold_shift_V": 1.144, "largest_force_left_eV_per_angstrom": 0.105, "dopants": {"Be": {"effective_coordination_number": 3.16, "oxygen_bond_angstrom": 1.62, "share_of_its_oxygens_on_Si": 0.43, "share_of_its_oxygens_on_Hf": 0.86}, "C": {"effective_coordination_number": 2.44, "oxygen_bond_angstrom": 1.219, "share_of_its_oxygens_on_Si": 0.2, "share_of_its_oxygens_on_Hf": 0.4}}, "Si_O_Si_bridges": 42, "oxygens_on_one_Si": 12, "O_O_bonds": 0}, "structure_from_the_learned_potentials": {"cell_angstrom": [10.5, 10.5, 28.0], "elements": "Si Si O O O Si O Si Si O O Si O O Si O O O O O O Si O O Si Si Si Si O O O Si O O O O Si O Si O O O O O Si O O O Si O O Si O Si O O Si O O O Si O Si O O O O O Si O Si O O O O Hf O Hf O Hf O O Hf O Hf Hf O O Hf O O O Hf O Hf O Hf O O O Hf O Hf O Hf Hf O Hf O O O O O O O O O O O O Hf O O O O Hf Hf O O Hf O O O Hf Hf Hf O Hf O O Hf O O O Be O C Be O O O O O C", "tags": "0110110001000111101101101011110110011101111111001001001110100000110001002121111122221222211212122111112211122121112121212212121212222122211122111111111111", "positions_angstrom": [[5.265, 9.789, 6.363], [7.782, 5.545, 9.485], [10.315, 6.272, 10.873], [4.364, 3.748, 6.768], [8.428, 4.389, 10.491], [3.372, 4.762, 11.568], [2.082, 4.79, 7.418], [4.171, 7.804, 8.376], [0.012, 1.104, 7.09], [2.026, 9.54, 15.097], [4.382, 6.175, 8.096], [0.307, 8.926, 6.098], [2.952, 1.602, 7.573], [0.546, 0.919, 14.997], [9.099, 7.895, 14.001], [8.308, 4.316, 13.221], [7.537, 7.517, 14.116], [5.263, 8.869, 7.74], [10.494, 3.702, 11.586], [6.593, 2.195, 13.972], [6.665, 4.502, 8.888], [4.168, 7.745, 11.565], [1.789, 2.917, 9.292], [0.81, 10.486, 6.202], [1.952, 0.52, 14.319], [8.231, 9.89, 6.335], [9.168, 7.393, 11.04], [6.359, 8.586, 13.657], [3.315, 3.777, 12.875], [1.883, 0.435, 12.68], [0.596, 0.721, 8.588], [8.064, 2.837, 13.943], [8.602, 2.102, 12.464], [3.448, 6.298, 5.727], [4.139, 8.991, 5.437], [7.037, 9.95, 13.148], [3.041, 0.012, 11.637], [7.428, 0.17, 10.434], [2.056, 1.378, 8.906], [3.732, 6.269, 12.034], [9.397, 8.46, 9.856], [0.332, 9.44, 17.079], [7.708, 6.711, 10.674], [8.779, 2.757, 15.362], [0.422, 4.827, 10.491], [4.511, 0.606, 11.98], [1.498, 8.148, 5.307], [10.365, 4.466, 8.895], [8.895, 3.64, 11.836], [6.758, 9.815, 5.676], [2.825, 8.132, 7.518], [5.737, 3.478, 9.83], [8.307, 6.558, 8.188], [2.994, 7.885, 5.91], [4.373, 7.882, 9.954], [2.7, 0.513, 10.106], [3.39, 3.154, 14.406], [8.932, 0.849, 6.727], [9.373, 8.149, 12.435], [9.318, 9.075, 5.409], [3.603, 5.219, 6.988], [0.397, 2.699, 6.979], [4.455, 2.186, 7.374], [5.073, 0.924, 6.537], [4.474, 4.252, 10.487], [2.007, 4.983, 10.716], [5.297, 2.321, 8.773], [10.45, 8.149, 7.517], [1.056, 3.74, 8.088], [5.508, 8.022, 12.405], [9.045, 8.014, 8.346], [8.076, 9.159, 7.768], [2.048, 5.762, 22.633], [2.146, 3.601, 15.345], [9.044, 5.762, 22.63], [8.986, 8.623, 17.369], [6.984, 7.589, 17.495], [3.582, 6.1, 18.607], [10.192, 6.653, 14.385], [7.499, 0.666, 18.594], [9.037, 2.952, 22.689], [2.043, 0.511, 22.639], [0.295, 1.803, 22.267], [0.299, 0.55, 20.683], [5.433, 3.738, 16.984], [9.05, 9.641, 21.17], [9.049, 0.513, 22.641], [0.294, 3.276, 20.881], [3.796, 7.052, 22.265], [3.818, 10.136, 16.94], [8.935, 4.567, 19.039], [5.545, 8.202, 22.692], [7.389, 5.957, 18.564], [5.541, 0.511, 22.626], [2.251, 8.745, 17.054], [7.304, 0.544, 20.683], [2.047, 4.389, 21.162], [9.371, 1.738, 18.497], [4.042, 2.447, 17.747], [0.214, 4.166, 17.262], [6.356, 1.13, 12.335], [5.573, 10.215, 18.917], [9.041, 4.387, 21.163], [7.282, 5.798, 20.683], [0.21, 5.81, 18.53], [3.551, 0.678, 18.605], [8.571, 1.77, 9.215], [5.539, 4.391, 21.166], [2.048, 2.954, 22.69], [7.324, 4.75, 16.944], [2.046, 8.204, 22.691], [1.774, 7.073, 18.323], [9.142, 7.102, 18.792], [6.898, 2.358, 17.685], [7.3, 8.522, 20.88], [8.891, 9.718, 19.071], [5.541, 5.76, 22.644], [9.468, 9.02, 15.097], [3.784, 0.542, 20.678], [10.052, 6.734, 16.6], [5.546, 9.633, 21.162], [5.538, 2.952, 22.69], [3.663, 4.876, 17.112], [3.797, 8.518, 20.872], [5.473, 8.79, 14.996], [3.791, 1.802, 22.259], [2.143, 3.406, 17.298], [3.793, 3.266, 20.864], [5.527, 5.009, 18.924], [7.295, 7.051, 22.267], [0.299, 8.522, 20.87], [0.3, 5.799, 20.678], [7.288, 3.272, 20.871], [8.822, 3.284, 17.25], [0.299, 7.055, 22.261], [2.047, 9.64, 21.164], [3.8, 5.795, 20.681], [5.596, 9.018, 16.918], [1.653, 1.723, 18.465], [4.784, 3.578, 15.151], [7.291, 1.805, 22.261], [9.051, 8.202, 22.693], [1.529, 7.008, 15.623], [7.462, 10.031, 16.941], [0.258, 9.972, 15.513], [3.062, 8.893, 11.809], [8.001, 0.972, 9.806], [0.279, 1.303, 19.109], [6.469, 2.679, 11.005], [3.255, 1.514, 14.494], [2.021, 4.632, 19.069], [2.278, 9.66, 19.001], [4.174, 7.684, 17.564], [0.321, 6.793, 15.533]]}, "structure_after_r2SCAN": {"cell_angstrom": [10.5, 10.5, 28.0], "elements": "Si Si O O O Si O Si Si O O Si O O Si O O O O O O Si O O Si Si Si Si O O O Si O O O O Si O Si O O O O O Si O O O Si O O Si O Si O O Si O O O Si O Si O O O O O Si O Si O O O O Hf O Hf O Hf O O Hf O Hf Hf O O Hf O O O Hf O Hf O Hf O O O Hf O Hf O Hf Hf O Hf O O O O O O O O O O O O Hf O O O O Hf Hf O O Hf O O O Hf Hf Hf O Hf O O Hf O O O Be O C Be O O O O O C", "tags": "0110110001000111101101101011110110011101111111001001001110100000110001002121111122221222211212122111112211122121112121212212121212222122211122111111111111", "positions_angstrom": [[5.265, 9.789, 6.363], [7.755, 5.56, 9.456], [10.174, 6.34, 10.966], [4.364, 3.748, 6.768], [8.459, 4.418, 10.433], [3.264, 4.945, 11.395], [2.082, 4.79, 7.418], [4.171, 7.804, 8.376], [0.012, 1.104, 7.09], [1.585, 10.1, 15.008], [4.382, 6.175, 8.096], [0.307, 8.926, 6.098], [2.952, 1.602, 7.573], [0.111, 1.448, 14.567], [8.746, 8.341, 13.948], [8.24, 4.586, 13.123], [7.232, 7.875, 14.273], [5.263, 8.869, 7.74], [10.501, 3.817, 11.613], [6.39, 2.566, 13.961], [6.665, 4.502, 8.888], [4.059, 7.903, 11.545], [1.785, 2.916, 9.3], [0.81, 10.486, 6.202], [1.572, 0.992, 14.098], [8.231, 9.89, 6.335], [8.996, 7.45, 11.039], [6.081, 8.903, 13.677], [3.062, 4.004, 12.701], [1.698, 0.678, 12.503], [0.596, 0.721, 8.588], [7.878, 3.175, 13.92], [8.477, 2.314, 12.547], [3.448, 6.298, 5.727], [4.139, 8.991, 5.437], [6.87, 10.212, 13.193], [2.945, 0.148, 11.635], [7.208, 0.213, 10.521], [2.056, 1.378, 8.906], [3.663, 6.406, 11.952], [9.343, 8.476, 9.852], [-0.158, 10.277, 16.901], [7.576, 6.719, 10.628], [8.486, 3.26, 15.393], [0.337, 4.936, 10.463], [4.359, 0.788, 12.102], [1.498, 8.148, 5.307], [10.365, 4.466, 8.895], [8.898, 3.78, 11.842], [6.758, 9.815, 5.676], [2.825, 8.132, 7.518], [5.662, 3.544, 9.784], [8.307, 6.558, 8.188], [2.994, 7.885, 5.91], [4.29, 7.996, 9.946], [2.763, 0.524, 10.061], [3.039, 3.583, 14.275], [8.932, 0.849, 6.727], [8.964, 8.341, 12.362], [9.318, 9.075, 5.409], [3.603, 5.219, 6.988], [0.397, 2.699, 6.979], [4.455, 2.186, 7.374], [5.073, 0.924, 6.537], [4.378, 4.35, 10.37], [1.924, 5.195, 10.524], [5.297, 2.321, 8.773], [10.45, 8.149, 7.517], [1.056, 3.74, 8.088], [5.38, 8.225, 12.402], [9.045, 8.014, 8.346], [8.076, 9.159, 7.768], [1.564, 6.676, 22.468], [1.797, 4.139, 15.164], [8.56, 6.676, 22.465], [8.519, 9.451, 17.208], [6.492, 8.429, 17.383], [3.132, 6.892, 18.422], [9.946, 7.212, 14.356], [7.012, 1.493, 18.415], [8.553, 3.866, 22.524], [1.559, 1.425, 22.474], [-0.189, 2.717, 22.102], [-0.185, 1.464, 20.519], [4.99, 4.534, 16.812], [8.566, 10.555, 21.005], [8.565, 1.427, 22.476], [-0.19, 4.19, 20.716], [3.312, 7.966, 22.1], [3.35, 10.948, 16.788], [8.484, 5.437, 18.888], [5.062, 9.115, 22.528], [6.921, 6.796, 18.397], [5.057, 1.425, 22.461], [1.773, 9.547, 16.993], [6.82, 1.458, 20.518], [1.563, 5.303, 20.997], [8.889, 2.598, 18.396], [3.588, 3.302, 17.652], [-0.229, 5.011, 17.089], [6.184, 1.384, 12.392], [5.096, 11.069, 18.773], [8.557, 5.301, 20.999], [6.798, 6.712, 20.518], [-0.241, 6.663, 18.385], [3.099, 1.525, 18.432], [8.561, 1.66, 9.308], [5.055, 5.305, 21.001], [1.564, 3.868, 22.525], [6.878, 5.57, 16.781], [1.562, 9.118, 22.526], [1.328, 7.933, 18.293], [8.664, 7.953, 18.631], [6.434, 3.199, 17.554], [6.816, 9.436, 20.716], [8.422, 10.58, 18.898], [5.057, 6.673, 22.479], [9.086, 9.599, 14.901], [3.3, 1.456, 20.513], [9.677, 7.558, 16.517], [5.063, 10.547, 20.997], [5.054, 3.866, 22.525], [3.226, 5.691, 16.884], [3.313, 9.432, 20.708], [5.071, 9.272, 14.889], [3.307, 2.716, 22.094], [1.687, 4.227, 17.113], [3.309, 4.18, 20.7], [5.054, 5.854, 18.775], [6.811, 7.965, 22.102], [-0.185, 9.436, 20.706], [-0.184, 6.713, 20.513], [6.804, 4.186, 20.706], [8.383, 4.117, 17.137], [-0.185, 7.969, 22.096], [1.564, 10.554, 20.999], [3.316, 6.709, 20.516], [5.118, 9.818, 16.746], [1.173, 2.574, 18.272], [4.416, 4.066, 15.022], [6.808, 2.719, 22.096], [8.567, 9.116, 22.528], [1.23, 7.6, 15.65], [6.974, 10.848, 16.76], [-0.188, 10.594, 15.272], [2.95, 9.035, 11.843], [7.892, 0.934, 9.896], [-0.193, 2.15, 18.944], [6.369, 2.819, 11.012], [2.85, 1.97, 14.391], [1.568, 5.478, 18.895], [1.767, 10.561, 18.855], [3.701, 8.516, 17.459], [0.02, 7.45, 15.5]]}, "run_times": ["melt and quench of 2 cells with the learned potential PET-MAD, 64 runs (154 atoms): 2,190 to 4,213 s each on 4 vCPUs (AMD EPYC, Intel Xeon).", "r²SCAN relaxation, 121 runs (154 atoms): 111 to 4,008 s each on 16 vCPUs (AMD EPYC, Intel Xeon).", "HSE06 single point, 4 runs (154 atoms): 328 to 388 s each on 16 vCPUs (AMD EPYC)."]}